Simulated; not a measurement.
{"material": "amorphous Si₇₇Ca₂₃ oxynitride with 52% N", "nominal_atomic_percent": {"Ca": 9.56, "N": 30.38, "O": 28.04, "Si": 32.02}, "how_its_cells_were_made": "The learned potential PET-MAD-S 1.6 cooled 6 melts of about 99 atoms (starting temperature 3600 to 4200 K) at 80 to 92 K/ps, with its pressure corrected to DFT's, to 45% of their starting temperature, and then to 300 K in a few ps. VASP, in r²SCAN+rVV10 without spin, then relaxed each glass's atoms and volume at 0 K. Springs kept the hot anions from pairing. So fast a quench leaves more disorder than a real glass has, and the composition may really crystallise or unmix.", "cell": "Number 3 of 6. One cell's values scatter about the glass's.", "atoms_in_the_cell": {"Ca": 9, "N": 30, "O": 28, "Si": 32}, "structure": {"method": "A learned potential's quench, last relaxed in r²SCAN+rVV10 by our DFT code.", "cubic_cell_side_angstrom": 10.786, "positions_angstrom": {"Ca": [[9.74, 8.98, 7.16], [8.61, 2.74, 6.98], [3.52, 4.63, 6.53], [8.85, 3.2, 2.81], [0.39, 3.27, 10.23], [5.67, 1.51, 1.01], [2.33, 9.76, 4.73], [8.73, 5.52, 5.06], [2.97, 4.15, 3.54]], "N": [[0.88, 1.53, 3.79], [6.35, 7.62, 4.3], [8.84, 1.0, 3.63], [9.66, 5.43, 1.09], [6.14, 3.13, 2.61], [3.76, 5.67, 10.34], [1.42, 10.12, 0.5], [1.24, 8.33, 2.76], [3.41, 9.1, 8.49], [4.85, 7.48, 1.72], [4.78, 3.05, 10.24], [6.16, 5.37, 0.72], [2.17, 6.46, 7.91], [7.83, 0.61, 0.76], [10.32, 6.44, 6.69], [9.9, 9.89, 1.92], [5.66, 8.11, 10.08], [7.96, 1.15, 8.64], [4.54, 2.9, 5.11], [1.77, 6.09, 4.86], [2.55, 6.01, 2.18], [2.82, 7.98, 0.15], [9.21, 7.51, 3.41], [10.61, 9.75, 4.68], [5.53, 5.89, 6.32], [7.55, 7.57, 1.57], [7.85, 10.57, 6.12], [5.87, 10.09, 8.14], [7.39, 9.85, 3.21], [6.96, 7.61, 7.51]], "O": [[8.05, 9.36, 9.44], [6.02, 5.11, 8.9], [2.49, 1.52, 9.93], [4.72, 8.64, 6.15], [2.8, 1.14, 1.77], [6.17, 1.07, 4.26], [2.39, 3.92, 8.98], [10.41, 1.58, 5.86], [9.99, 0.17, 10.03], [1.83, 3.39, 5.65], [10.16, 3.83, 4.54], [5.1, 5.47, 3.36], [0.08, 7.78, 0.4], [1.68, 8.31, 6.39], [10.16, 4.02, 8.3], [1.6, 3.46, 1.91], [7.43, 3.37, 4.97], [3.58, 7.78, 3.98], [9.49, 6.42, 9.32], [0.15, 1.55, 1.15], [7.76, 5.29, 2.91], [3.76, 2.42, 7.68], [0.61, 8.79, 8.65], [3.89, 0.23, 6.36], [4.13, 10.39, 0.06], [8.1, 5.15, 7.35], [6.07, 1.68, 6.93], [0.99, 5.53, 10.25]], "Si": [[10.67, 10.75, 0.67], [10.31, 0.61, 4.47], [8.34, 0.2, 9.94], [1.95, 8.25, 8.06], [7.01, 0.43, 7.46], [6.6, 5.86, 7.6], [7.56, 8.21, 3.21], [5.19, 4.68, 10.25], [6.16, 7.17, 0.7], [2.71, 0.38, 0.31], [8.74, 6.39, 2.05], [4.55, 1.81, 6.38], [6.68, 8.73, 8.81], [10.42, 8.83, 3.25], [3.48, 6.63, 0.98], [0.51, 2.8, 5.04], [10.4, 6.32, 10.68], [5.89, 7.51, 6.02], [7.51, 0.19, 4.54], [6.07, 2.74, 4.31], [3.49, 2.68, 9.26], [4.95, 7.13, 3.38], [1.42, 8.48, 0.97], [4.05, 8.86, 10.1], [1.38, 1.94, 2.22], [6.23, 4.76, 2.35], [1.17, 6.65, 6.31], [4.45, 9.76, 7.3], [8.44, 10.75, 2.19], [9.66, 5.52, 7.96], [2.14, 6.96, 3.47], [2.36, 5.53, 9.35]]}}, "density": {"method": "The volume that VASP's r²SCAN+rVV10 gave after the learned potential's quench.", "known_error": "It was 4% from the measured density (root mean square) in 45 oxide glasses and dense films.", "g_per_cm3": 2.82}, "thermal_conductivity": {"method": "Calculated by the harmonic theory of Allen and Feldman, in r²SCAN+rVV10 without spin, by our plane-wave PAW DFT code. That relaxed the cell's atoms again at its volume, to 0.003 eV/Å, and found its force constants by perturbation theory, at 500 eV and Γ. They were interpolated to 4×4×4 wavevectors, with the long-ranged forces of the Born charges. A mode's diffusivity sums its couplings to the others by the heat flux, and we gave that sum's delta function a Gaussian's standard deviation of 1.6 meV, which is four spacings of the lower half of the modes. The modes have Bose–Einstein statistics, and the structure is frozen at every temperature. Anharmonicity, the long free paths of sound waves, any electrons' heat and a film's interfaces are left out.", "known_error": "It usually reads low, and it failed its check on films. For about 55 bulk oxide glasses at room temperature, it gave a median 0.8 of the measured value, and 0.65 to 1.1 for eight in ten. About a quarter of those were measured as diffusivities, which we multiplied by our own heat capacities. For 19 oxide and nitride films the median was 0.8 too, but that range was 0.5 to 1.6, and it predicted the changes between one laboratory's films no better than assuming none. In–Zn and In–Ga–Zn oxides read 0.45 to 0.75, and no oxide of Hf or Zr could be checked. Other temperatures are nearly unchecked, and the cold values can be much lower still, as Si₃N₄'s was at 100 K.", "at_300_k_w_per_m_k": 0.981, "along_x_y_and_z_at_300_k_w_per_m_k": [0.963, 0.884, 1.1], "by_temperature_w_per_m_k": {"100 K": 0.428, "150 K": 0.636, "200 K": 0.787, "250 K": 0.898, "300 K": 0.981, "400 K": 1.09, "500 K": 1.16, "600 K": 1.21}}, "dielectric_response": {"method": "Perturbation theory in r²SCAN+rVV10 by our DFT code, on a shifted 2×2×2 mesh, with the ions' part from the harmonic modes at Γ. One soft mode can dominate that part in a cell.", "known_error": "These weren't themselves checked against measurements. In 356 oxide cells both constants were a median 2% above those of a method in VASP, whose static constant erred by about 25% against measured oxides. That one was 1.6 to 1.8 times too high for five of nine films with much La or Zr, and only 0.4 to 0.6 of the four highest measured constants, those of Nb₂O₅, SrTa₂O₆, LaLuO₃ and a bismuth borate.", "electronic_dielectric_constant": 3.24, "static_dielectric_constant": 9.01, "mean_born_charges_e": {"Ca": 2.45, "N": -2.25, "O": -1.91, "Si": 3.09}}, "run_times": ["r²SCAN+rVV10 relaxation, perturbation theory with a field and Allen–Feldman sums in our DFT code (99 atoms): 432 s on 16 vCPUs (AMD EPYC)."]}